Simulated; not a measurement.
{"material": "amorphous SiO₂/largely crystalline HfO₂ with an oxide layer of 75% Pb and 25% V", "family": "dipole layers between amorphous silica and largely crystalline hafnia", "design": {"dopant": "Pb", "codopant": "V", "share": 25}, "added_cations_1e14_per_cm2": {"Pb": 5.44, "V": 1.81}, "method": "Learned potentials made this structure. NEP89 quenched the two films, and PET-MAD relaxed them, and then, with every mass set to 25 u, melted the middle of the stack at 5000 K, held it at 3200 K for 4.5 ps, cooled it to 1400 K in 9 ps and then to 100 K, and relaxed it. r²SCAN at 500 eV (PAW, Γ point, dipole correction) then relaxed it for up to 12 steps, towards 0.12 eV/Å. Atoms tagged 0 stayed where the potentials put them, and those tagged 2 moved as one body. The undoped stacks' and crystalline oxides' values were calculated beforehand in the DFT code, with the same PAW files. A threshold shift is the vacuum step of a blank, which is the same stack with a layer of HfO₂, less this stack's.", "check_against_measurements": "This method missed its check: for six elements, differences between mean shifts were 0.32 V off, where 0.25 was allowed and predicting no change gives 0.44. That supports a large change's direction, and not its size. The other quantities are unchecked. No measured shift was compared for Pb. No measured shift was compared for V.", "limits": "There is no silicon channel, gate metal or fixed charge, and the layer was put at the interface by hand. The potentials have no explicit long-range electrostatics. PET-MAD's energies favour large dipoles more than r²SCAN's do, so it probably exaggerates differences between layers. The slab's free faces can set its gap. The melt's height is fixed by an assumed volume for each oxide, which the added thickness mostly repeats.", "note": "This is one small glass. Its step scatters from glass to glass by 0.6 to 1.2 V, depending on the layer, so only the mean of many is a prediction. A state's shares are as the DFT code divides it among the atoms, and another division would give other shares.", "zero_of_the_shifts": "The blank only adds HfO₂ to HfO₂, which should shift nothing, yet its vacuum step lies 0.26 ± 0.05 V from that of the stack with no layer, for an unknown cause. So the zero of these shifts is unsure by about that much, and those from the blank were mostly more negative than the measured ones.", "threshold_shift_of_all_cells_V": {"mean": -0.784, "standard_error": 0.07, "cells": 127, "mean_from_the_stack_with_no_layer": -0.523}, "r2SCAN": {"vacuum_step_hafnia_less_silica_eV": -0.879, "slab_gap_eV": 1.746, "highest_filled_state_shares": {"Si": 0.02, "O": 0.72, "Hf": 0.02, "Pb": 0.23, "V": 0.01}, "lowest_empty_state_shares": {"Si": 0.0, "O": 0.27, "Hf": 0.02, "Pb": 0.0, "V": 0.7}, "threshold_shift_V": -0.601, "largest_force_left_eV_per_angstrom": 0.291, "dopants": {"Pb": {"effective_coordination_number": 3.71, "oxygen_bond_angstrom": 2.359, "share_of_its_oxygens_on_Si": 0.33, "share_of_its_oxygens_on_Hf": 0.56}, "V": {"effective_coordination_number": 3.77, "oxygen_bond_angstrom": 1.725, "share_of_its_oxygens_on_Si": 0.12, "share_of_its_oxygens_on_Hf": 0.62}}, "Si_O_Si_bridges": 43, "oxygens_on_one_Si": 10, "O_O_bonds": 0}, "structure_from_the_learned_potentials": {"cell_angstrom": [10.5, 10.5, 30.0], "elements": "Si O Si O O O O O O Si O O Si O O O Si O O O Si O O O Si O O O O O Si O Si Si Si Si Si Si O O O O O Si Si O O O Si O O Si O Si Si O O Si O Si O O O O Si O O O O O Si O O Hf O O O O O O O O Hf Hf O Hf O O Hf O O O O O O O O O Hf Hf Hf Hf Hf Hf Hf O Hf O O O O O Hf Hf Hf Hf O O O Hf O O O Hf O O O Hf O O O O O Hf Hf O O O O Hf O Hf O O O Pb O O O O Pb O O Pb O V Pb Pb O Pb O O V", "tags": "0010100110000100011111110000010100001110001101101101011001100100011011102112212211121121212121122212121112211112112122112222112222121221121212211111111111111111111", "positions_angstrom": [[4.132, 8.754, 6.057], [2.688, 8.373, 5.356], [5.733, 9.167, 13.166], [7.721, 10.191, 6.419], [5.717, 0.1, 12.361], [3.812, 10.216, 6.665], [1.936, 1.716, 6.176], [6.102, 1.276, 9.965], [5.999, 9.039, 10.264], [5.612, 3.394, 6.769], [0.353, 2.418, 8.266], [10.269, 0.332, 6.772], [8.254, 7.881, 8.593], [9.331, 2.977, 10.43], [8.756, 3.938, 8.028], [3.432, 5.638, 8.476], [9.342, 2.672, 8.859], [1.664, 1.391, 10.916], [5.735, 9.179, 14.729], [6.248, 3.715, 10.938], [2.998, 8.011, 11.824], [3.948, 2.728, 10.36], [9.773, 5.849, 15.99], [1.305, 6.182, 9.945], [0.407, 1.832, 6.727], [3.043, 1.366, 8.445], [9.001, 9.326, 8.576], [4.945, 4.82, 6.346], [0.233, 7.231, 5.677], [10.311, 7.253, 11.968], [9.237, 6.753, 6.116], [4.393, 8.308, 12.613], [8.638, 3.799, 6.401], [2.546, 6.866, 9.101], [3.883, 5.871, 6.921], [1.753, 7.31, 6.203], [0.884, 6.15, 11.536], [9.408, 3.827, 11.828], [3.257, 7.839, 10.195], [9.83, 2.774, 5.9], [2.514, 5.866, 6.025], [5.71, 3.415, 8.374], [9.012, 2.287, 17.804], [9.702, 1.782, 14.245], [7.04, 8.724, 6.2], [2.31, 6.586, 12.308], [7.025, 8.342, 12.517], [8.46, 1.379, 8.381], [5.496, 2.812, 9.87], [1.951, 9.208, 12.209], [4.424, 7.41, 6.946], [6.736, 7.774, 11.02], [5.634, 8.903, 5.395], [6.607, 4.969, 11.899], [8.174, 1.156, 16.892], [9.16, 6.843, 7.738], [8.917, 5.226, 5.688], [2.997, 1.422, 10.054], [8.062, 7.49, 10.123], [3.354, 1.25, 6.877], [6.888, 8.104, 7.721], [7.016, 6.421, 16.644], [7.098, 3.296, 6.104], [4.581, 2.198, 6.365], [8.854, 0.055, 7.531], [3.863, 0.094, 10.535], [8.241, 4.944, 11.899], [1.863, 7.658, 7.822], [0.328, 4.645, 11.926], [6.007, 4.849, 13.376], [5.457, 0.005, 10.738], [8.114, 7.74, 5.453], [9.227, 1.542, 24.59], [9.73, 3.948, 16.576], [8.209, 4.916, 20.967], [6.418, 1.54, 24.64], [9.228, 5.044, 24.588], [7.712, 8.585, 21.1], [1.488, 3.291, 22.829], [3.983, 8.54, 24.591], [2.591, 6.126, 15.952], [2.266, 6.626, 18.939], [8.346, 9.393, 19.356], [0.022, 10.289, 24.217], [8.572, 4.942, 18.33], [4.56, 3.755, 20.51], [3.978, 1.547, 24.586], [5.68, 5.63, 20.698], [7.855, 1.541, 23.117], [7.335, 7.744, 18.729], [4.019, 6.79, 22.631], [0.05, 0.56, 13.609], [9.234, 8.542, 24.591], [4.396, 0.416, 18.375], [0.044, 2.795, 15.193], [3.975, 5.044, 24.592], [6.417, 5.04, 24.642], [4.013, 3.298, 22.631], [8.852, 6.809, 17.546], [5.272, 6.791, 24.217], [7.415, 6.705, 20.5], [2.607, 5.042, 23.115], [8.662, 3.271, 19.884], [0.946, 8.096, 19.221], [3.932, 6.823, 20.275], [6.738, 3.291, 22.828], [0.025, 6.791, 24.213], [7.57, 3.792, 16.088], [0.054, 2.646, 20.036], [6.433, 3.221, 19.205], [1.054, 4.14, 17.531], [9.264, 3.29, 22.634], [2.975, 5.121, 17.563], [6.372, 4.726, 17.43], [7.855, 5.041, 23.117], [3.667, 10.182, 20.37], [9.267, 10.29, 22.633], [1.168, 5.042, 24.638], [4.665, 5.822, 18.511], [0.016, 0.916, 21.105], [1.168, 1.54, 24.644], [6.424, 8.542, 24.643], [6.741, 10.29, 22.825], [5.267, 3.291, 24.215], [8.506, 1.236, 15.281], [3.466, 3.408, 18.87], [6.743, 6.792, 22.83], [5.275, 10.289, 24.215], [1.491, 10.292, 22.829], [4.018, 10.288, 22.634], [10.293, 9.925, 19.874], [9.268, 6.792, 22.631], [4.75, 4.26, 16.41], [2.61, 8.542, 23.117], [2.604, 1.542, 23.118], [2.12, 1.12, 20.913], [3.089, 5.034, 21.024], [1.494, 6.793, 22.823], [8.509, 10.203, 17.513], [0.018, 3.29, 24.217], [9.56, 7.343, 19.572], [7.86, 8.541, 23.118], [1.175, 8.54, 24.64], [2.418, 8.506, 20.95], [4.032, 8.385, 16.875], [1.655, 2.113, 18.395], [2.294, 9.625, 18.675], [6.796, 0.244, 19.507], [8.452, 1.543, 20.934], [0.119, 7.976, 17.377], [2.256, 0.839, 13.057], [6.565, 1.457, 17.217], [2.667, 0.039, 15.991], [5.93, 3.047, 14.656], [4.864, 8.608, 20.198], [5.832, 1.402, 18.89], [10.22, 9.402, 11.616], [5.086, 7.009, 15.242], [6.043, 6.326, 11.153], [0.949, 7.326, 15.228], [4.831, 1.634, 20.459], [9.13, 2.736, 13.025], [3.393, 9.835, 17.258]]}, "structure_after_r2SCAN": {"cell_angstrom": [10.5, 10.5, 30.0], "elements": "Si O Si O O O O O O Si O O Si O O O Si O O O Si O O O Si O O O O O Si O Si Si Si Si Si Si O O O O O Si Si O O O Si O O Si O Si Si O O Si O Si O O O O Si O O O O O Si O O Hf O O O O O O O O Hf Hf O Hf O O Hf O O O O O O O O O Hf Hf Hf Hf Hf Hf Hf O Hf O O O O O Hf Hf Hf Hf O O O Hf O O O Hf O O O Hf O O O O O Hf Hf O O O O Hf O Hf O O O Pb O O O O Pb O O Pb O V Pb Pb O Pb O O V", "tags": "0010100110000100011111110000010100001110001101101101011001100100011011102112212211121121212121122212121112211112112122112222112222121221121212211111111111111111111", "positions_angstrom": [[4.132, 8.754, 6.057], [2.688, 8.373, 5.356], [5.697, 9.2, 13.264], [7.721, 10.191, 6.419], [5.722, 0.11, 12.4], [3.812, 10.216, 6.665], [1.936, 1.716, 6.176], [6.16, 1.28, 9.995], [6.049, 9.057, 10.314], [5.612, 3.394, 6.769], [0.353, 2.418, 8.266], [10.269, 0.332, 6.772], [8.254, 7.881, 8.593], [9.372, 2.962, 10.417], [8.756, 3.938, 8.028], [3.432, 5.638, 8.476], [9.342, 2.672, 8.859], [1.728, 1.405, 10.922], [5.654, 9.298, 14.824], [6.345, 3.727, 10.881], [3.071, 7.976, 11.779], [4.008, 2.73, 10.366], [10.312, 5.638, 15.721], [1.294, 6.226, 9.939], [0.407, 1.832, 6.727], [3.043, 1.366, 8.445], [9.001, 9.326, 8.576], [4.945, 4.82, 6.346], [0.233, 7.231, 5.677], [10.372, 7.242, 12.017], [9.237, 6.753, 6.116], [4.413, 8.305, 12.636], [8.638, 3.799, 6.401], [2.546, 6.866, 9.101], [3.883, 5.871, 6.921], [1.753, 7.31, 6.203], [0.926, 6.151, 11.538], [9.493, 3.841, 11.779], [3.341, 7.803, 10.162], [9.83, 2.774, 5.9], [2.514, 5.866, 6.025], [5.71, 3.415, 8.374], [9.52, 2.09, 17.482], [9.919, 1.662, 13.965], [7.04, 8.724, 6.2], [2.392, 6.544, 12.26], [7.002, 8.356, 12.614], [8.46, 1.379, 8.381], [5.548, 2.809, 9.864], [2.011, 9.164, 12.096], [4.424, 7.41, 6.946], [6.78, 7.809, 11.088], [5.634, 8.903, 5.395], [6.716, 4.97, 11.834], [8.609, 1.002, 16.615], [9.16, 6.843, 7.738], [8.917, 5.226, 5.688], [3.048, 1.438, 10.047], [8.088, 7.531, 10.148], [3.354, 1.25, 6.877], [6.888, 8.104, 7.721], [7.542, 6.19, 16.52], [7.098, 3.296, 6.104], [4.581, 2.198, 6.365], [8.854, 0.055, 7.531], [3.912, 0.108, 10.526], [8.344, 4.976, 11.815], [1.863, 7.658, 7.822], [0.415, 4.63, 11.894], [6.178, 4.771, 13.322], [5.5, 0.019, 10.774], [8.114, 7.74, 5.453], [9.887, 1.287, 24.272], [10.244, 3.757, 16.251], [8.847, 4.594, 20.674], [7.078, 1.285, 24.323], [9.888, 4.789, 24.27], [8.492, 8.357, 20.799], [2.148, 3.036, 22.511], [4.644, 8.286, 24.274], [3.227, 5.962, 15.653], [2.905, 6.369, 18.606], [8.833, 9.412, 19.098], [0.682, 10.034, 23.899], [9.136, 4.647, 18.024], [5.124, 3.605, 20.02], [4.638, 1.292, 24.268], [6.422, 5.563, 20.33], [8.516, 1.287, 22.8], [8.122, 7.661, 18.472], [4.68, 6.535, 22.314], [0.15, 0.437, 13.222], [9.894, 8.288, 24.273], [4.859, 0.206, 17.895], [0.458, 2.53, 14.847], [4.636, 4.79, 24.274], [7.077, 4.785, 24.324], [4.673, 3.043, 22.314], [9.474, 6.592, 17.303], [5.932, 6.536, 23.899], [8.25, 6.469, 20.202], [3.267, 4.787, 22.798], [9.246, 2.996, 19.557], [1.513, 7.768, 18.966], [4.618, 6.611, 19.982], [7.398, 3.036, 22.51], [0.685, 6.536, 23.895], [8.116, 3.607, 15.729], [0.643, 2.336, 19.677], [6.996, 2.993, 18.916], [1.621, 3.859, 17.139], [9.924, 3.035, 22.316], [3.473, 4.868, 17.266], [6.988, 4.447, 17.177], [8.515, 4.787, 22.799], [4.203, 9.9, 19.966], [9.927, 10.035, 22.315], [1.829, 4.787, 24.321], [5.19, 5.24, 18.395], [0.648, 0.615, 20.774], [1.828, 1.285, 24.327], [7.085, 8.288, 24.325], [7.402, 10.035, 22.507], [5.928, 3.037, 23.897], [8.804, 1.047, 14.999], [3.926, 3.087, 18.479], [7.403, 6.538, 22.513], [5.935, 10.035, 23.898], [2.152, 10.037, 22.511], [4.678, 10.033, 22.316], [10.874, 9.622, 19.546], [9.928, 6.538, 22.313], [5.323, 4.137, 16.09], [3.271, 8.288, 22.8], [3.264, 1.287, 22.8], [2.695, 0.812, 20.533], [3.721, 4.835, 20.71], [2.154, 6.538, 22.505], [8.99, 10.059, 17.203], [0.678, 3.035, 23.9], [10.306, 6.716, 19.3], [8.52, 8.287, 22.801], [1.835, 8.285, 24.322], [3.03, 8.239, 20.641], [4.835, 7.81, 17.025], [2.174, 1.787, 18.0], [2.993, 9.24, 18.319], [7.168, 0.022, 19.175], [9.055, 1.165, 20.522], [0.668, 7.794, 17.158], [2.375, 0.746, 12.973], [7.025, 1.367, 16.905], [3.01, -1.246, 15.642], [6.386, 2.82, 14.422], [5.48, 8.417, 19.888], [6.216, 1.184, 18.531], [10.316, 9.362, 11.428], [5.574, 6.613, 15.016], [6.103, 6.346, 11.182], [1.569, 7.27, 14.971], [5.301, 1.471, 20.058], [9.201, 2.738, 12.949], [4.099, 9.246, 16.862]]}, "run_times": ["melt and quench of 2 cells with the learned potential PET-MAD, 64 runs (163 atoms): 3,244 to 5,828 s each on 4 vCPUs (AMD EPYC, Intel Xeon).", "r²SCAN relaxation, 127 runs (163 atoms): 108 to 819 s each on 16 vCPUs (AMD EPYC, Intel Xeon).", "HSE06 single point, 4 runs (163 atoms): 756 to 891 s each on 16 vCPUs (AMD EPYC)."]}